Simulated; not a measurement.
{"material": "amorphous SiO₂/largely crystalline HfO₂ with an oxide layer of 75% B and 25% In", "family": "dipole layers between amorphous silica and largely crystalline hafnia", "design": {"dopant": "B", "codopant": "In", "share": 25}, "added_cations_1e14_per_cm2": {"B": 5.44, "In": 1.81}, "method": "Learned potentials made this structure. NEP89 quenched the two films, and PET-MAD relaxed them, and then, with every mass set to 25 u, melted the middle of the stack at 5000 K, held it at 3200 K for 4.5 ps, cooled it to 1400 K in 9 ps and then to 100 K, and relaxed it. r²SCAN at 500 eV (PAW, Γ point, dipole correction) then relaxed it for up to 12 steps, towards 0.12 eV/Å. Atoms tagged 0 stayed where the potentials put them, and those tagged 2 moved as one body. The undoped stacks' and crystalline oxides' values were calculated beforehand in the DFT code, with the same PAW files. A threshold shift is the vacuum step of a blank, which is the same stack with a layer of HfO₂, less this stack's.", "check_against_measurements": "This method missed its check: for six elements, differences between mean shifts were 0.32 V off, where 0.25 was allowed and predicting no change gives 0.44. That supports a large change's direction, and not its size. The other quantities are unchecked. No measured shift was compared for B. No measured shift was compared for In.", "limits": "There is no silicon channel, gate metal or fixed charge, and the layer was put at the interface by hand. The potentials have no explicit long-range electrostatics. PET-MAD's energies favour large dipoles more than r²SCAN's do, so it probably exaggerates differences between layers. The slab's free faces can set its gap. The melt's height is fixed by an assumed volume for each oxide, which the added thickness mostly repeats.", "note": "This is one small glass. Its step scatters from glass to glass by 0.6 to 1.2 V, depending on the layer, so only the mean of many is a prediction. A state's shares are as the DFT code divides it among the atoms, and another division would give other shares.", "zero_of_the_shifts": "The blank only adds HfO₂ to HfO₂, which should shift nothing, yet its vacuum step lies 0.26 ± 0.05 V from that of the stack with no layer, for an unknown cause. So the zero of these shifts is unsure by about that much, and those from the blank were mostly more negative than the measured ones. This layer's mean shift is negative from the blank and positive from the stack with no layer, so the calculation doesn't show which way it moves a threshold.", "threshold_shift_of_all_cells_V": {"mean": -0.153, "standard_error": 0.076, "cells": 126, "mean_from_the_stack_with_no_layer": 0.111}, "r2SCAN": {"vacuum_step_hafnia_less_silica_eV": -1.59, "slab_gap_eV": 3.341, "highest_filled_state_shares": {"O": 0.93, "Si": 0.0, "Hf": 0.02, "B": 0.02, "In": 0.02}, "lowest_empty_state_shares": {"O": 0.47, "Si": 0.0, "Hf": 0.08, "B": 0.01, "In": 0.44}, "threshold_shift_V": 0.239, "largest_force_left_eV_per_angstrom": 0.166, "dopants": {"B": {"effective_coordination_number": 2.97, "oxygen_bond_angstrom": 1.371, "share_of_its_oxygens_on_Si": 0.13, "share_of_its_oxygens_on_Hf": 0.53}, "In": {"effective_coordination_number": 3.76, "oxygen_bond_angstrom": 2.049, "share_of_its_oxygens_on_Si": 0.0, "share_of_its_oxygens_on_Hf": 0.75}}, "Si_O_Si_bridges": 47, "oxygens_on_one_Si": 2, "O_O_bonds": 0}, "structure_from_the_learned_potentials": {"cell_angstrom": [10.5, 10.5, 29.0], "elements": "O O O O Si O O Si O Si O Si O O O O O Si Si O O Si Si Si O Si O O O Si O O O Si Si O O O Si O Si O O Si O Si O O Si O O O O O Si O O O O O O Si O Si Si O O O Si O O Si O O Hf O O O O O Hf O Hf Hf O O O Hf Hf O Hf Hf O O Hf Hf O O O O O O O O O Hf O O Hf Hf O O O O O O O Hf O O O Hf Hf Hf O Hf Hf O O O Hf O O O Hf O O O Hf O Hf O Hf O O B O O B O O O O O O B O In B B O O B In", "tags": "11101010110011101010101001111111010100000111000000000001100111001111000111221212221211212222211111112212122121221211212111211122221221122111212211111111111111111111", "positions_angstrom": [[2.51, 5.94, 11.636], [7.86, 8.368, 9.811], [9.795, 2.381, 12.225], [5.884, 2.443, 5.703], [0.682, 1.835, 11.624], [0.564, 1.267, 5.618], [7.284, 1.6, 12.091], [8.22, 1.629, 8.503], [8.716, 5.98, 9.598], [3.686, 5.496, 10.612], [4.979, 0.571, 7.468], [3.121, 4.092, 7.886], [6.738, 9.299, 11.896], [0.587, 9.458, 9.943], [1.032, 8.056, 12.147], [8.508, 2.124, 5.463], [9.277, 9.311, 11.87], [9.2, 8.319, 6.08], [1.493, 8.35, 9.186], [8.0, 7.351, 5.474], [5.678, 0.619, 10.278], [5.835, 0.018, 8.721], [7.992, 8.436, 11.418], [1.862, 1.843, 8.98], [3.276, 1.653, 5.834], [4.381, 7.876, 9.212], [8.483, 2.129, 9.973], [3.109, 5.041, 9.178], [10.324, 5.643, 11.721], [1.074, 6.615, 11.373], [8.069, 4.229, 11.504], [0.988, 6.925, 9.779], [7.012, 6.582, 7.751], [8.772, 5.654, 11.195], [3.934, 6.487, 6.373], [3.025, 8.63, 9.667], [9.583, 1.3, 7.7], [5.411, 6.386, 5.678], [4.66, 1.943, 6.653], [0.157, 7.94, 5.431], [6.974, 6.236, 6.15], [0.943, 0.312, 12.166], [3.16, 1.982, 10.025], [8.369, 2.636, 11.496], [1.915, 0.639, 7.888], [9.534, 1.0, 6.096], [1.792, 3.168, 8.018], [2.84, 7.321, 5.513], [8.152, 7.243, 8.711], [7.395, 0.229, 8.315], [2.162, 9.77, 5.628], [4.149, 7.168, 7.814], [7.429, 4.682, 5.832], [3.195, 5.057, 6.598], [1.643, 8.293, 6.01], [5.437, 0.407, 13.199], [4.721, 6.73, 10.337], [9.048, 9.944, 5.829], [7.467, 2.858, 7.745], [8.042, 6.907, 11.966], [4.26, 4.129, 11.23], [6.289, 0.34, 11.791], [4.41, 3.12, 7.742], [1.981, 0.748, 6.243], [3.369, 2.785, 11.465], [0.616, 1.773, 9.997], [5.516, 8.96, 8.924], [1.838, 2.897, 12.02], [7.337, 3.072, 6.137], [9.196, 7.953, 7.683], [1.437, 8.235, 7.607], [0.36, 9.425, 11.564], [9.055, 9.343, 17.817], [0.454, 8.294, 19.909], [2.179, 0.442, 23.141], [0.426, 6.841, 23.565], [1.3, 6.157, 19.144], [2.182, 9.689, 21.557], [0.501, 0.441, 19.55], [5.68, 9.696, 21.553], [9.178, 0.443, 23.139], [5.679, 7.169, 21.754], [8.997, 10.289, 19.563], [5.679, 0.446, 23.138], [3.997, 8.245, 19.726], [7.109, 0.65, 19.633], [5.679, 1.919, 21.748], [7.152, 2.088, 18.054], [7.43, 8.283, 22.037], [7.43, 4.4, 23.51], [5.678, 5.695, 23.142], [0.43, 3.028, 22.039], [3.93, 4.4, 23.514], [0.343, 3.527, 19.816], [7.774, 7.546, 18.068], [0.481, 1.903, 18.016], [7.407, 3.404, 19.82], [3.948, 3.367, 20.02], [3.982, 5.846, 19.52], [5.472, 3.298, 17.889], [0.429, 4.398, 23.51], [9.18, 7.164, 21.744], [3.084, 7.483, 15.512], [7.432, 6.843, 23.564], [2.224, 3.007, 18.12], [7.43, 3.033, 22.036], [2.179, 7.161, 21.751], [7.485, 8.602, 19.893], [3.928, 8.281, 22.041], [9.062, 4.61, 19.296], [7.429, 9.65, 23.512], [0.428, 9.648, 23.508], [2.05, 0.556, 17.464], [2.179, 1.911, 21.75], [9.531, 6.621, 18.975], [9.048, 1.554, 18.577], [3.927, 6.841, 23.569], [5.593, 4.513, 19.44], [9.18, 1.914, 21.75], [5.862, 2.476, 14.363], [3.106, 5.256, 16.544], [2.269, 4.448, 19.48], [3.928, 3.032, 22.039], [9.265, 9.122, 15.824], [3.209, 3.01, 15.797], [2.13, 9.793, 19.278], [2.178, 5.692, 23.143], [5.678, 4.447, 21.555], [3.928, 1.591, 23.565], [3.93, 9.65, 23.514], [3.742, 1.761, 17.24], [7.428, 1.593, 23.563], [9.176, 9.692, 21.554], [4.122, 2.19, 12.734], [5.622, 9.856, 19.254], [9.18, 4.441, 21.553], [0.429, 1.59, 23.568], [7.716, 9.822, 14.914], [2.316, 9.274, 16.018], [0.593, 9.261, 15.119], [9.179, 5.694, 23.137], [9.233, 3.898, 17.524], [0.43, 8.278, 22.036], [2.181, 4.44, 21.558], [1.174, 4.341, 15.467], [3.377, 6.594, 16.49], [3.851, 0.343, 19.31], [4.086, 7.149, 17.581], [3.975, 7.094, 18.923], [5.643, 0.768, 17.602], [8.55, 7.357, 16.251], [3.955, 0.078, 15.802], [10.441, 1.611, 16.193], [1.883, 8.574, 17.766], [7.107, 5.773, 18.815], [5.148, 1.745, 13.481], [7.393, 1.923, 16.079], [5.968, 10.145, 15.777], [2.45, 4.17, 15.872], [7.154, 2.607, 14.915], [6.211, 8.77, 17.593], [8.102, 3.406, 14.374], [0.315, 7.06, 19.293], [9.842, 3.423, 15.462]]}, "structure_after_r2SCAN": {"cell_angstrom": [10.5, 10.5, 29.0], "elements": "O O O O Si O O Si O Si O Si O O O O O Si Si O O Si Si Si O Si O O O Si O O O Si Si O O O Si O Si O O Si O Si O O Si O O O O O Si O O O O O O Si O Si Si O O O Si O O Si O O Hf O O O O O Hf O Hf Hf O O O Hf Hf O Hf Hf O O Hf Hf O O O O O O O O O Hf O O Hf Hf O O O O O O O Hf O O O Hf Hf Hf O Hf Hf O O O Hf O O O Hf O O O Hf O Hf O Hf O O B O O B O O O O O O B O In B B O O B In", "tags": "11101010110011101010101001111111010100000111000000000001100111001111000111221212221211212222211111112212122121221211212111211122221221122111212211111111111111111111", "positions_angstrom": [[2.506, 5.991, 11.631], [7.851, 8.373, 9.797], [9.672, 2.307, 12.23], [5.884, 2.443, 5.703], [0.585, 1.873, 11.575], [0.564, 1.267, 5.618], [7.115, 1.655, 12.064], [8.22, 1.629, 8.503], [8.697, 5.988, 9.62], [3.679, 5.486, 10.63], [4.979, 0.571, 7.468], [3.121, 4.092, 7.886], [6.733, 9.367, 11.849], [0.599, 9.482, 9.922], [1.042, 8.112, 12.139], [8.508, 2.124, 5.463], [9.272, 9.345, 11.821], [9.2, 8.319, 6.08], [1.496, 8.355, 9.184], [8.0, 7.351, 5.474], [5.607, 0.652, 10.221], [5.835, 0.018, 8.721], [7.975, 8.481, 11.398], [1.862, 1.843, 8.98], [3.276, 1.653, 5.834], [4.388, 7.863, 9.219], [8.426, 2.147, 9.98], [3.114, 5.023, 9.195], [10.302, 5.699, 11.745], [1.062, 6.651, 11.382], [8.051, 4.258, 11.556], [0.96, 6.946, 9.786], [7.012, 6.582, 7.751], [8.755, 5.684, 11.221], [3.934, 6.487, 6.373], [3.027, 8.606, 9.679], [9.583, 1.3, 7.7], [5.411, 6.386, 5.678], [4.66, 1.943, 6.653], [0.157, 7.94, 5.431], [6.974, 6.236, 6.15], [0.914, 0.367, 12.143], [3.12, 1.989, 10.042], [8.258, 2.642, 11.504], [1.915, 0.639, 7.888], [9.534, 1.0, 6.096], [1.792, 3.168, 8.018], [2.84, 7.321, 5.513], [8.152, 7.243, 8.711], [7.395, 0.229, 8.315], [2.162, 9.77, 5.628], [4.149, 7.168, 7.814], [7.429, 4.682, 5.832], [3.195, 5.057, 6.598], [1.643, 8.293, 6.01], [5.17, 0.355, 13.008], [4.733, 6.705, 10.335], [9.048, 9.944, 5.829], [7.467, 2.858, 7.745], [8.019, 6.953, 11.979], [4.197, 4.112, 11.298], [6.169, 0.37, 11.738], [4.41, 3.12, 7.742], [1.981, 0.748, 6.243], [3.218, 2.817, 11.475], [0.567, 1.759, 9.949], [5.514, 8.957, 8.928], [1.655, 3.049, 11.875], [7.337, 3.072, 6.137], [9.196, 7.953, 7.683], [1.437, 8.235, 7.607], [0.356, 9.469, 11.538], [8.251, 7.874, 17.587], [-0.334, 6.907, 19.709], [1.408, -0.967, 22.94], [-0.344, 5.431, 23.364], [0.529, 4.76, 18.964], [1.412, 8.279, 21.356], [-0.285, -0.936, 19.345], [4.909, 8.287, 21.352], [8.408, -0.966, 22.938], [4.909, 5.76, 21.553], [8.257, 8.863, 19.322], [4.908, -0.964, 22.936], [3.204, 6.827, 19.55], [6.364, -0.792, 19.43], [4.908, 0.51, 21.546], [6.374, 0.67, 17.809], [6.66, 6.873, 21.836], [6.659, 2.991, 23.309], [4.908, 4.286, 22.941], [-0.34, 1.619, 21.838], [3.16, 2.99, 23.313], [-0.373, 2.07, 19.712], [6.991, 6.074, 17.889], [-0.293, 0.594, 17.758], [6.686, 1.968, 19.561], [3.16, 1.975, 19.844], [3.249, 4.433, 19.202], [4.612, 1.776, 17.786], [-0.341, 2.989, 23.309], [8.409, 5.755, 21.543], [2.279, 6.191, 15.267], [6.662, 5.433, 23.363], [1.501, 1.671, 17.863], [6.66, 1.623, 21.835], [1.409, 5.752, 21.55], [6.708, 7.156, 19.696], [3.158, 6.871, 21.84], [8.381, 3.199, 19.122], [6.659, 8.241, 23.311], [-0.343, 8.238, 23.307], [1.271, -0.817, 17.272], [1.409, 0.502, 21.548], [8.762, 5.224, 18.782], [8.276, 0.078, 18.21], [3.157, 5.432, 23.368], [4.831, 3.069, 19.243], [8.41, 0.505, 21.548], [5.44, 2.302, 14.4], [2.771, 3.934, 16.134], [1.497, 3.035, 19.288], [3.158, 1.622, 21.838], [8.356, 7.632, 15.592], [2.683, 1.622, 15.582], [1.34, 8.424, 19.058], [1.408, 4.282, 22.941], [4.908, 3.038, 21.354], [3.158, 0.182, 23.364], [3.16, 8.24, 23.313], [3.017, 0.353, 17.033], [6.658, 0.184, 23.362], [8.406, 8.282, 21.353], [3.727, 2.117, 12.796], [4.88, 8.433, 19.087], [8.41, 3.032, 21.352], [-0.341, 0.18, 23.367], [6.796, 8.488, 14.834], [1.402, 7.935, 15.824], [-0.32, 7.859, 14.924], [8.408, 4.285, 22.935], [9.066, 2.574, 17.452], [-0.34, 6.868, 21.835], [1.411, 3.031, 21.357], [0.835, 3.127, 15.041], [2.698, 5.294, 16.192], [3.125, -1.067, 19.028], [3.196, 5.904, 17.364], [3.178, 5.717, 18.692], [4.973, -0.684, 17.268], [7.661, 5.879, 16.034], [3.109, -1.362, 15.594], [9.872, 0.421, 15.883], [0.98, 7.21, 17.562], [6.372, 4.274, 18.556], [4.786, 1.606, 13.461], [6.838, 1.276, 16.016], [5.007, 8.431, 15.656], [2.057, 2.863, 15.534], [6.706, 2.129, 14.953], [5.388, 7.262, 17.45], [7.751, 2.834, 14.456], [-0.453, 5.672, 19.089], [9.506, 2.329, 15.268]]}, "run_times": ["melt and quench of 2 cells with the learned potential PET-MAD, 64 runs (164 atoms): 2,029 to 5,369 s each on 4 vCPUs (AMD EPYC, Intel Xeon).", "r²SCAN relaxation, 127 runs (164 atoms): 110 to 740 s each on 16 vCPUs (AMD EPYC, Intel Xeon).", "HSE06 single point, 4 runs (164 atoms): 589 to 679 s each on 16 vCPUs (AMD EPYC)."]}